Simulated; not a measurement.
{"molecule": "GeMe3(SMe)", "what": "How (methanethiolato)trimethylgermane ionises, takes up an electron and breaks into ions, in the gas", "formula": "C4H12GeS", "ligands": {"Me": "methyl", "SMe": "methanethiolato"}, "about": "Each species is calculated as one molecule in vacuum, in its lowest form found. Molecules are chosen to fill series, and some have never been made.", "series": ["The ions of MMe3(SMe), in the gas", "The ions of Ge(SMe)X3, in the gas", "The ions of GeMe3X, in the gas", "The ions of GeMe₄₋ₙ(SMe)ₙ, in the gas", "Ions by the loss of Me from MMe3(SMe), in the gas", "Ions by the loss of X from Ge(SMe)X3, in the gas", "Ions by the loss of Me from GeMe3X, in the gas", "Ions by the loss of SMe from MMe3(SMe), in the gas", "Ions by the loss of SMe from Ge(SMe)X3, in the gas", "Ions by the loss of X from GeMe3X, in the gas"], "method": {"program": "PySCF 2.15.1, with density fitting. Our own code converges most of its orbitals, by direct minimisation, moves the atoms, and does some of its sums in a faster order.", "structures": "Relaxed in ωB97X-D3(BJ) and def2-TZVP (def2-SVP on C and H past 12 atoms), with core potentials beyond Kr, and with diffuse s and p functions for an anion. Differences of its forces gave the harmonic vibrations. Hirshfeld's charges and spins rest on spherical, spin-restricted Hartree–Fock atoms in their ground configurations, with fractional fillings.", "search": "A neutral's shapes, conformers and spins were searched with the learned potential OrbMol-v2, and then with DFT. Each ion was relaxed in its likely spins, first in def2-SVP, from the neutral's structure, from forms that the potential proposed and, with up to 8 atoms, from stretched and bent ones. SMe⁺ also started with a hydrogen moved on to the radical's N, O or S. An ion is given in the lowest form that any start reached, even if its bonds changed. Other isomers weren't searched for, and may lie lower.", "energies": "Differences of single points on those structures, with all electrons and scalar relativity (X2C), in x2c-TZVPPall with diffuse s, p and d functions (on H, x2c-TZVPall with a diffuse s). Each electronic state is the lowest found in ωB97X-D3(BJ), and the other methods start from it. Open shells are unrestricted, and so is a singlet where that was found to lower it. The main method is ωB97M-V, whose VV10 term is added after convergence, and B2GP-PLYP is a double hybrid. Each species has the spin that is lowest in ωB97M-V, unless all three other functionals put another lower. PBE0, and r²SCAN more so, tend to spread a hole or an extra electron too widely, which makes such ions too stable. An anion counts only if it holds its electron, in ωB97M-V and at its own structure, since the energy of one that doesn't depends on the basis.", "CCSD(T)": "On BHandHLYP's determinant of the same state, in x2c-QZVPPall with diffuse s to f functions (on H, x2c-TZVPPall with diffuse s and p). The empty orbitals are cut to the natural ones with fillings over about 10⁻⁴, and MP2 adds the rest. The valence is correlated, with the outer core of groups 1 to 12 and the filled d shell of groups 13 and 14. It isn't extrapolated to a complete basis.", "shared_terms": "Every method's value includes the same spin–orbit shift, from two-component X2C with Boettger's screening, in a split-valence basis, with 30% exact and 70% non-collinear Slater exchange, whose spin part is scaled where a transition metal's spin would otherwise change. In tests that scaling itself lowered a state by up to 0.14 eV (2% of an ionisation energy), and which states had it isn't recorded. The shift can also miss much of a degenerate level's lowering, which matters most in small radicals of heavy metals. Adiabatic values and thresholds are for 0 K, with the same unscaled zero-point energies. Vertical ones have none. An affinity is positive where the anion lies below the neutral.", "neutrals_whose_search_was_refined_in_PBE0-D3(BJ)_in_dft": ["GeMe3(SMe)", "CH3", "GeMe3", "SMe"]}, "checks_against_measurements": ["On 58 measured vertical ionisation energies of main-group molecules (all closed-shell, and mostly halides, hydrides and organics), ωB97M-V is off by a mean of 0.14 eV (1.3%), which passes the limit of 3% that was set beforehand, as do its trends. It had no case like this one, so this counts as unchecked.", "On 34 measured adiabatic ionisation energies of main-group molecules (mostly small hydrides, halides and alkyls, and none of Ga, In, Sn or Zn), ωB97M-V is off by a mean of 0.16 eV (1.6%), which passes the limit of 3% that was set beforehand, as do its trends. It had no case like this one, so this counts as unchecked.", "On 16 measured thresholds of dissociative ionisation (of halomethanes, three hydrides and three carbonyls), ωB97M-V is off by a mean of 0.25 eV (2.1%), which passes the limit of 3% that was set beforehand, as do its trends. It had no case like this one, so this counts as unchecked.", "Vertical affinities and the other thresholds have no check of their own."], "check_of_the_search": "120 of these molecules, of up to 25 atoms, were drawn at random and calculated again from other starts, with twice the search. Of 63 main-group ones, 59 kept their ionisation energies and adiabatic affinity within 0.05 eV (about 0.5% of an ionisation energy), and in 1 a value changed by over 0.2 eV or only one search found the ion. Of 57 with a transition metal, 54 kept their ionisation energies and adiabatic affinity within 0.05 eV (about 0.5% of an ionisation energy), and in none a value changed by over 0.2 eV or only one search found the ion.", "check_in_a_second_code": "Psi4 1.11 repeated ωB97M-V's single points for 56 small molecules drawn at random, from its own first guess and with no search for the electronic state. Of 99 adiabatic ionisation energies and affinities, 88 agree within 0.02 eV (about 0.2% of an ionisation energy, or 1% of an affinity), and 9 differ by over 0.1 eV. In 8 of those Psi4's total energies are the higher, as they would be if it stopped in a higher state. The median difference is 0.3 meV. ", "ionisation": {"vertical_ionisation_energy": {"eV": {"ωB97M-V": 8.46, "PBE0-D3(BJ)": 8.28, "r²SCAN-D4": 8.2, "B2GP-PLYP-D3(BJ)": 8.41, "CCSD(T)": 8.52}, "agreement": "They agree on its sign, and span 0.32 eV (4% of ωB97M-V's).", "of_which_eV": {"spin–orbit": 0.0}}, "adiabatic_ionisation_energy": {"eV": {"ωB97M-V": 8.17, "PBE0-D3(BJ)": 8.03, "r²SCAN-D4": 7.99, "B2GP-PLYP-D3(BJ)": 8.13, "CCSD(T)": 8.26}, "agreement": "They agree on its sign, and span 0.27 eV (3% of ωB97M-V's).", "of_which_eV": {"zero-point": -0.02, "spin–orbit": 0.0}}, "the_ion's_relaxation_from_the_neutral's_structure_in_ωB97M-V_eV": -0.27, "the_orbital_that_is_emptied_in_ωB97M-V": {"percent_on": {"S 3p": 85, "C 2p": 8, "H 1s": 5}, "rms_radius_Å": 1.6, "without_that_electron_it_is_a": "doublet"}}, "attachment": {"notes": ["At the neutral's structure, GeMe3(SMe)⁻ isn't bound in these calculations, so no vertical affinity is given.", "No form of GeMe3(SMe)⁻ was found that holds its electron and lies less than 1 eV above GeMe3(SMe), in ωB97X-D3(BJ) and without zero-point energy."]}, "breaking": {"a_threshold_is": "The least energy that an electron has to bring, for two parts at rest in their lowest forms. An ion can appear later than that, since no barrier or rate of breaking is calculated, and attachment happens only at the molecule's resonances, which aren't calculated either. A negative threshold means that the step gives out energy. To break a bond into neutrals or an ion pair, an electron usually has to excite the molecule first, which can take several eV more than the energy given. Only the breaks that are listed were calculated, and another, such as one within a ligand or the loss of H2 or HX, may need less.", "breaks": [{"parts": [{"species": "GeMe2(SMe)", "name": "(methanethiolato)dimethylgermanium", "spins": {"GeMe2(SMe)": "doublet", "GeMe2(SMe)⁺": "singlet", "GeMe2(SMe)⁻": "singlet"}, "in_ωB97M-V_eV": {"adiabatic ionisation energy": 6.16, "adiabatic electron affinity": 1.72}}, {"species": "CH3", "name": "methyl radical", "spins": {"CH3": "doublet", "CH3⁺": "singlet", "CH3⁻": "singlet"}, "in_ωB97M-V_eV": {"adiabatic ionisation energy": 9.74, "adiabatic electron affinity": 0.05}}], "thresholds": [{"bond dissociation energy at 0 K": "GeMe3(SMe) → GeMe2(SMe) + CH3", "eV": {"ωB97M-V": 3.33, "PBE0-D3(BJ)": 3.21, "r²SCAN-D4": 3.02, "B2GP-PLYP-D3(BJ)": 3.28, "CCSD(T)": 3.37}, "agreement": "They agree on its sign, and span 0.35 eV (11% of ωB97M-V's).", "of_which_eV": {"zero-point": -0.21, "spin–orbit": 0.0}}, {"dissociative ionisation": "e⁻ + GeMe3(SMe) → GeMe2(SMe)⁺ + CH3 + 2 e⁻", "eV": {"ωB97M-V": 9.48, "PBE0-D3(BJ)": 9.38, "r²SCAN-D4": 9.25, "B2GP-PLYP-D3(BJ)": 9.41, "CCSD(T)": 9.56}, "agreement": "They agree on its sign, and span 0.31 eV (3% of ωB97M-V's).", "of_which_eV": {"zero-point": -0.19, "spin–orbit": 0.0}, "dissociation_energy_of_GeMe3(SMe)⁺_into_these_in_ωB97M-V_eV": 1.31}, {"dissociative ionisation": "e⁻ + GeMe3(SMe) → GeMe2(SMe) + CH3⁺ + 2 e⁻", "eV": {"ωB97M-V": 13.06, "PBE0-D3(BJ)": 13.2, "r²SCAN-D4": 13.17, "B2GP-PLYP-D3(BJ)": 13.05, "CCSD(T)": 13.17}, "agreement": "They agree on its sign, and span 0.15 eV (1% of ωB97M-V's).", "of_which_eV": {"zero-point": -0.16, "spin–orbit": 0.0}, "dissociation_energy_of_GeMe3(SMe)⁺_into_these_in_ωB97M-V_eV": 4.89}, {"dissociative attachment": "e⁻ + GeMe3(SMe) → GeMe2(SMe)⁻ + CH3", "eV": {"ωB97M-V": 1.6, "PBE0-D3(BJ)": 1.63, "r²SCAN-D4": 1.43, "B2GP-PLYP-D3(BJ)": 1.63, "CCSD(T)": 1.61}, "agreement": "They agree on its sign, and span 0.20 eV (12% of ωB97M-V's).", "of_which_eV": {"zero-point": -0.27, "spin–orbit": 0.0}}, {"dissociative attachment": "e⁻ + GeMe3(SMe) → GeMe2(SMe) + CH3⁻", "eV": {"ωB97M-V": 3.27, "PBE0-D3(BJ)": 3.29, "r²SCAN-D4": 3.15, "B2GP-PLYP-D3(BJ)": 3.33, "CCSD(T)": 3.31}, "agreement": "They agree on its sign, and span 0.18 eV (6% of ωB97M-V's).", "of_which_eV": {"zero-point": -0.24, "spin–orbit": 0.0}}, {"ion pair": "e⁻ + GeMe3(SMe) → GeMe2(SMe)⁺ + CH3⁻ + e⁻", "eV": {"ωB97M-V": 9.43, "PBE0-D3(BJ)": 9.45, "r²SCAN-D4": 9.38, "B2GP-PLYP-D3(BJ)": 9.46, "CCSD(T)": 9.5}, "agreement": "They agree on its sign, and span 0.12 eV (1% of ωB97M-V's).", "of_which_eV": {"zero-point": -0.22, "spin–orbit": 0.0}}]}, {"parts": [{"species": "GeMe3", "name": "trimethylgermanium", "spins": {"GeMe3": "doublet", "GeMe3⁺": "singlet", "GeMe3⁻": "singlet"}, "in_ωB97M-V_eV": {"adiabatic ionisation energy": 6.23, "adiabatic electron affinity": 1.22}}, {"species": "SMe", "name": "methanethiyl radical", "spins": {"SMe": "doublet", "SMe⁺": "singlet", "SMe⁻": "singlet"}, "in_ωB97M-V_eV": {"adiabatic ionisation energy, to SMe⁺ (rearranged)": 7.86, "adiabatic electron affinity": 1.8}, "notes": ["SMe⁺ has 1 stretched or broken C–H bond (2.25 Å) and 1 new S–H contact at a bonding distance (1.35 Å).", "In the search's def2-SVP, the lowest form with the neutral's bonds is a triplet 1.2 eV higher, which may not be a minimum."]}], "thresholds": [{"bond dissociation energy at 0 K": "GeMe3(SMe) → GeMe3 + SMe", "eV": {"ωB97M-V": 3.37, "PBE0-D3(BJ)": 3.32, "r²SCAN-D4": 3.24, "B2GP-PLYP-D3(BJ)": 3.39, "CCSD(T)": 3.44}, "agreement": "They agree on its sign, and span 0.20 eV (6% of ωB97M-V's).", "of_which_eV": {"zero-point": -0.13, "spin–orbit": -0.01}}, {"dissociative ionisation": "e⁻ + GeMe3(SMe) → GeMe3⁺ + SMe + 2 e⁻", "eV": {"ωB97M-V": 9.6, "PBE0-D3(BJ)": 9.58, "r²SCAN-D4": 9.6, "B2GP-PLYP-D3(BJ)": 9.65, "CCSD(T)": 9.76}, "agreement": "They agree on its sign, and span 0.18 eV (2% of ωB97M-V's).", "of_which_eV": {"zero-point": -0.13, "spin–orbit": -0.01}, "dissociation_energy_of_GeMe3(SMe)⁺_into_these_in_ωB97M-V_eV": 1.44}, {"dissociative ionisation": "e⁻ + GeMe3(SMe) → GeMe3 + SMe⁺ (rearranged) + 2 e⁻", "eV": {"ωB97M-V": 11.23, "PBE0-D3(BJ)": 11.33, "r²SCAN-D4": 11.22, "B2GP-PLYP-D3(BJ)": 11.3, "CCSD(T)": 11.31}, "agreement": "They agree on its sign, and span 0.11 eV (1% of ωB97M-V's).", "of_which_eV": {"zero-point": -0.14, "spin–orbit": 0.0}, "dissociation_energy_of_GeMe3(SMe)⁺_into_these_in_ωB97M-V_eV": 3.06}, {"dissociative attachment": "e⁻ + GeMe3(SMe) → GeMe3⁻ + SMe", "eV": {"ωB97M-V": 2.15, "PBE0-D3(BJ)": 2.22, "r²SCAN-D4": 2.11, "B2GP-PLYP-D3(BJ)": 2.23, "CCSD(T)": 2.18}, "agreement": "They agree on its sign, and span 0.12 eV (6% of ωB97M-V's).", "of_which_eV": {"zero-point": -0.2, "spin–orbit": -0.01}}, {"dissociative attachment": "e⁻ + GeMe3(SMe) → GeMe3 + SMe⁻", "eV": {"ωB97M-V": 1.57, "PBE0-D3(BJ)": 1.63, "r²SCAN-D4": 1.54, "B2GP-PLYP-D3(BJ)": 1.67, "CCSD(T)": 1.63}, "agreement": "They agree on its sign, and span 0.13 eV (8% of ωB97M-V's).", "of_which_eV": {"zero-point": -0.12, "spin–orbit": 0.0}}, {"ion pair": "e⁻ + GeMe3(SMe) → GeMe3⁺ + SMe⁻ + e⁻", "eV": {"ωB97M-V": 7.81, "PBE0-D3(BJ)": 7.89, "r²SCAN-D4": 7.9, "B2GP-PLYP-D3(BJ)": 7.92, "CCSD(T)": 7.96}, "agreement": "They agree on its sign, and span 0.15 eV (2% of ωB97M-V's).", "of_which_eV": {"zero-point": -0.12, "spin–orbit": 0.0}}]}], "notes": ["In ωB97M-V the lowest dissociative ionisation here is e⁻ + GeMe3(SMe) → GeMe2(SMe)⁺ + CH3 + 2 e⁻, at 9.48 eV. It's the lowest in the other methods too.", "In ωB97M-V the lowest dissociative attachment here is e⁻ + GeMe3(SMe) → GeMe3 + SMe⁻, at 1.57 eV. Another is lower in r²SCAN-D4, B2GP-PLYP-D3(BJ) and CCSD(T)."]}, "structures": [{"species": "GeMe3(SMe)", "spin": "singlet", "in_ωB97X-D3(BJ)": {"parts": [{"part": "Ge", "count": 1, "Hirshfeld_charge_e": 0.38}, {"part": "Me", "count": 3, "distances_Å": {"Ge–C": 1.945}, "Hirshfeld_charge_e": -0.07}, {"part": "SMe", "count": 1, "distances_Å": {"Ge–S": 2.221}, "Hirshfeld_charge_e": -0.14}], "angles_degrees": {"C–Ge–C": [110, 111], "C–Ge–S": [105, 109]}, "zero_point_energy_eV": 4.081, "atoms_Å": "Ge 0.000 0.000 0.000; C -0.383 -0.064 1.906; H 0.549 -0.187 2.479; H -0.874 0.865 2.231; H -1.048 -0.910 2.135; C 1.141 1.518 -0.442; H 0.666 2.458 -0.125; H 2.112 1.422 0.069; H 1.328 1.568 -1.524; C 0.825 -1.656 -0.615; H 1.788 -1.810 -0.103; H 1.014 -1.625 -1.698; H 0.170 -2.513 -0.399; C -1.448 0.285 -2.722; S -1.973 0.249 -0.988; H -0.955 -0.653 -3.012; H -2.350 0.408 -3.337; H -0.774 1.130 -2.921"}}, {"species": "GeMe3(SMe)⁺", "spin": "doublet", "⟨S²⟩_in_ωB97M-V": 0.75, "starts_relaxed": {"by the learned potential": 24, "by DFT": 2}, "in_ωB97X-D3(BJ)": {"parts": [{"part": "Ge", "count": 1, "Hirshfeld_charge_e": 0.46, "Hirshfeld_spin": 0.02}, {"part": "Me", "count": 3, "distances_Å": {"Ge–C": 1.933}, "Hirshfeld_charge_e": 0.02, "Hirshfeld_spin": 0.02}, {"part": "SMe", "count": 1, "distances_Å": {"Ge–S": 2.376}, "Hirshfeld_charge_e": 0.49, "Hirshfeld_spin": 0.94}], "angles_degrees": {"C–Ge–C": [116, 117], "C–Ge–S": [101, 103]}, "zero_point_energy_eV": 4.065, "atoms_Å": "Ge 0.000 0.000 0.000; C -1.767 -0.768 -0.155; H -1.730 -1.777 0.287; H -2.070 -0.866 -1.207; H -2.518 -0.185 0.394; C 0.537 0.510 1.783; H -0.275 1.012 2.328; H 1.429 1.152 1.768; H 0.791 -0.411 2.331; C 1.363 -0.764 -1.126; H 1.589 -1.778 -0.761; H 1.019 -0.842 -2.167; H 2.288 -0.171 -1.089; C -1.293 2.999 0.133; S -0.331 2.101 -1.060; H -0.604 3.310 0.938; H -2.070 2.355 0.571; H -1.727 3.888 -0.341"}}], "run_times": ["ωB97X-D3(BJ) relaxations of a neutral species, with its vibrations, and its single points in four functionals and with spin–orbit coupling, and its ions at that structure, its Hartree–Fock orbitals and its dipole in small fields, in PySCF, 2 runs (14 to 18 atoms): 432 to 505 s each on 8 vCPUs (AMD EPYC).", "CCSD(T) in a quadruple-zeta basis, in PySCF, 3 runs (18 atoms): 475 to 3,730 s each on 32 vCPUs (AMD EPYC, Intel Xeon).", "search over the ions' shapes, conformers and spins, with the learned potential OrbMol-v2, 5 runs (4 to 18 atoms): 24 to 66 s each on 4 vCPUs (AMD EPYC).", "ωB97X-D3(BJ) relaxations of a cation, with its vibrations, and its single points in four functionals and with spin–orbit coupling, in PySCF, 2 runs (14 to 18 atoms): 362 to 919 s each on 8 vCPUs (AMD EPYC).", "ωB97X-D3(BJ) relaxations of an anion, in PySCF (18 atoms): 403 s on 8 vCPUs (AMD EPYC).", "search over shapes, conformers and spins, with the learned potential OrbMol-v2 (14 atoms): 26 s on 4 vCPUs (Intel Xeon).", "CCSD(T) in a quadruple-zeta basis, in PySCF, 12 runs (13 to 14 atoms): 97 to 2,840 s each on 16 vCPUs (AMD EPYC).", "ωB97X-D3(BJ) relaxations of an anion, with its vibrations, and its single points in four functionals and with spin–orbit coupling, in PySCF (14 atoms): 445 s on 8 vCPUs (AMD EPYC).", "ωB97X-D3(BJ) relaxations of a neutral species, with its vibrations, and its single points in four functionals and with spin–orbit coupling, and its ions at that structure, its Hartree–Fock orbitals and its dipole in small fields, in PySCF, 3 runs (4 to 13 atoms): 35 to 501 s each on 4 vCPUs (AMD EPYC).", "CCSD(T) in a quadruple-zeta basis, in PySCF, 6 runs (4 to 5 atoms): 9 to 41 s each on 4 vCPUs (AMD EPYC).", "ωB97X-D3(BJ) relaxations of a cation, with its vibrations, and its single points in four functionals and with spin–orbit coupling, in PySCF, 3 runs (4 to 13 atoms): 17 to 263 s each on 4 vCPUs (AMD EPYC).", "ωB97X-D3(BJ) relaxations of an anion, with its vibrations, and its single points in four functionals and with spin–orbit coupling, in PySCF, 3 runs (4 to 13 atoms): 29 to 331 s each on 4 vCPUs (AMD EPYC)."]}